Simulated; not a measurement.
{"formula": "HfZr3Sn2", "space_group": "P-4m2", "property": "plasma frequency and Fermi velocity", "method": {"name": "r²SCAN", "program": "The DFT code and BoltzTraP2 26.3.1", "known_error": "In our tests on 28 metals, its plasma frequencies missed the measured ones by 13% in the median and were mostly too high, most of all in the magnets Fe and FeSn, at 1.7 and 2.6 times the measured."}, "notes": ["BoltzTraP2 interpolated the bands from 2320 irreducible k-points. The sums over the Fermi surface are at 300 K, without spin–orbit coupling. The plasma frequency is Drude's, unscreened. All electrons are taken to have one mean free path λ, which isn't calculated. Correlations that make electrons heavier are left out.", "These are the figures of the magnetic order that is given, and can change much with that order."], "caution": "The crystal's structure or ground state is in some doubt; see the notes after the results.", "values": {"plasma_frequency_eV": 2.93, "rms_fermi_velocity_1e5_m_per_s": 3.32, "resistivity_times_mean_free_path_1e-16_ohm_m2": 21.1, "lowest_plasma_frequency_eV": 1.75, "highest_plasma_frequency_eV": 3.37, "resistivity_times_mean_free_path_along_best_axis_1e-16_ohm_m2": 16.2, "resistivity_times_mean_free_path_along_worst_axis_1e-16_ohm_m2": 52.5}, "structure": {"cell": {"a": 4.143, "c": 7.998}, "sites": [["Hf", "1a", 0, 0, 0], ["Zr", "1b", 0.5, 0.5, 0], ["Zr", "2g", 0, 0.5, 0.3531], ["Sn", "2g", 0, 0.5, 0.7233]], "relaxed_in": "r²SCAN", "starting_structure": "a calculated one from the Alexandria database"}, "ground_state": {"method": "r²SCAN", "program": "dft", "energy_above_hull_meV_per_atom": 61, "magnetic_order": "antiferromagnetic", "kind_of_order_is_decided_in_this_method": false}, "notes_on_the_results": {"notes": ["The plasma frequency is 3.37 eV in the ab plane and 1.75 along c, with a root mean square of 2.93. On their own k-mesh, these sums have 0.68 states per eV and atom at the Fermi level.", "The resistivity times λ is 16.2 × 10⁻¹⁶ Ω m² in the ab plane and 52.5 along c, with a harmonic mean of 21.1.", "The remaining notes are on the crystal's structure and ground state.", "The magnetic order is undecided, since the lowest states are too close to rank with confidence. Only some starts reach its moments, and DFT often gives such a metal moments that the real one lacks, so this one's may not be real."]}, "run_times": {"this_property": ["r²SCAN single point with band energies, 12 runs (12 atoms, 360 k-points, spin-polarised): from 78 s (bands at 61 k-points) to 3.1 min (bands at 773 k-points) on 16 vCPUs (AMD EPYC), summing to 27 min.", "BoltzTraP2, band interpolation and Boltzmann transport, 5 runs (12 atoms, 16 bands): from 4 s (61 irreducible k-points) to 33 s (2,320 irreducible k-points) on 4 vCPUs (AMD EPYC), summing to 54 s.", "Together these used 7.2 vCPU-hours."]}}